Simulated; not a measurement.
{"material": "amorphous SiO₂", "defect": "B in place of Si", "method": "These results are calculated by density functional theory, in the hybrid HSE06 unless a key names another functional. The film is modelled by 6 periodic cells, with no surface, which were chosen from 12 for a low energy, a wide gap and few dangling bonds. First the learned potential PET-MAD-S 1.6 quenched them from the melt at about 80 K/ps, with springs to keep hot anions from pairing. r²SCAN then aged each by keeping whichever of over 100 local disturbances lowered it, and r²SCAN+rVV10 relaxed it to zero stress. Plain r²SCAN then relaxed its atoms once more. Each site is a random Si atom of a cell. The film only relaxes about the defect, and isn't melted or annealed with it, so an impurity that was there during growth may be bonded otherwise. Our plane-wave PAW DFT code relaxed each charge at fixed volume and spin, first in r²SCAN (500 eV) from distorted starts and from the neighbouring charges' structures, and then in HSE06 (450 eV) from the best of those, at the k-point (¼, ¼, ¼), with Γ too for the band edges. Spin–orbit coupling and zero-point motion are left out. Charged cells have Kumagai and Oba's correction, and vertical levels that of Gake et al., both in our own code, with the film's dielectric constants from perturbation theory in r²SCAN, at Γ in one to three of its cells.", "known_error": "In our tests, mostly on vacancies, H and main-group guests in oxides and nitrides, a site's thermodynamic level in HSE06 moved by 0.05 eV in VASP at the same structures (root mean square), by 0.2 in a cell four times as large, and by 0.2 with 60% more starts, which moved a mean of six sites by 0.1. Most hardly moved, and a few by 1 eV or more. Those starts moved HSE06's vertical levels by 0.4 eV, and formation energies in both HSE06 and r²SCAN by 0.2, apart from two sites in Si₃N₄. Where we compared them, HSE06's gaps of such cells lay from about 1.5 eV under measured ones (SiO₂ and AlN) to about 1 over (Nb₂O₅), so whether a level near an edge is in a real film's gap isn't settled.", "check_against_measurements": "In HSE06, eleven vertical levels in amorphous oxides were 0.9 eV from measured absorption, photoemission and detrapping energies (root mean square), which misses our bar of 0.6, though an absorption also has the attraction that these leave out. The error in a change was 1.2 eV, against 2.1 for predicting none. HSE06's thermodynamic levels in two silicate glasses failed against redox potentials in melts: under 80% of pairs were in order, and changes were worse than predicting none. A melt compensates each charge and these cells don't, and the errors follow the defect's charge, by about 1 eV for each unit.", "warnings": ["Some of these results are doubtful; see the notes after them."], "definitions": "A level is the Fermi level at which two relaxed charges are equal in energy, whatever barrier lies between them. A vertical level keeps the atoms of its first charge, and has no attraction between electron and hole. Each method's edges are its own highest filled and lowest empty levels of the same cell with nothing added. They can be tail states, and they and the film's own traps can lie on the miscoordinated atoms that a fast quench leaves. U is the level at which a charge gains an electron less that at which it loses one. It is given only at sites where every carrier is on or beside the defect, and the spin on the B changes in both steps with no bond between anions made or broken, so its mean needn't be the difference of the mean levels. A carrier counts as spread if under about half of it lies in a sphere of 15 atoms' volume. So small a cell can't hold a shallow, hydrogen-like state. A state with no unpaired electron is spin-restricted. Each method has its own state of each charge, which is the lowest that it found, except that one with a spread carrier has to be 0.7 eV lower to count, and one with a carrier trapped elsewhere 0.5 eV. Charges that weren't tried can be lower, as the film itself can trap further carriers. A bond is any contact within 0.45 Å of the covalent radii's sum that no third atom bridges at over 80°. Formation energies have the Fermi level at the method's own valence edge, and exchange atoms with α-rhombohedral B and Si. They leave out what the glass itself gained, where undoing the defect shows a gain. If the B held all the change, its formal valence would be the charge plus 4. An atom's spin or share is that in its Voronoi cell.", "charges_tried": ["0", "−1"], "site": "6 of 6", "place_angstrom": [7.88, 6.53, 5.71], "bonds_of_the_Si_that_was_there_in_r2scan": "O at 1.61, O at 1.62, O at 1.62, O at 1.64 Å", "the_host_cells_atoms_by_number_of_bonds_in_r2scan": {"O": {"2": 72}, "Si": {"4": 36}}, "structure_before_relaxing_made_from_the_r2scan_host": {"lattice_angstrom": [[11.895, -0.315, -0.535], [-0.315, 11.763, -0.245], [-0.535, -0.245, 11.568]], "positions_angstrom": {"O1": [7.01, 2.31, 7.44], "O2": [3.79, 7.68, 5.48], "O3": [6.27, 6.72, 5.61], "O4": [5.13, 6.77, 0.76], "O5": [3.93, 9.84, 2.13], "O6": [6.2, 2.15, 0.77], "O7": [4.77, 0.91, 2.58], "O8": [8.99, 0.63, 6.83], "O9": [10.83, 5.07, 5.82], "O10": [11.4, 1.51, 8.77], "O11": [4.18, 3.23, 3.4], "O12": [0.66, 2.2, 5.0], "O13": [10.05, 10.08, 6.47], "O14": [0.04, 6.63, 8.41], "O15": [2.13, 10.5, 0.28], "O16": [8.41, 5.44, 6.81], "O17": [2.08, 1.24, 6.97], "O18": [3.14, 10.77, 6.29], "O19": [2.69, 3.73, 0.5], "O20": [10.22, 3.77, 8.01], "O21": [8.09, 3.7, -0.16], "O22": [11.34, 9.87, 0.41], "O23": [8.19, 1.07, -0.55], "O24": [7.39, 6.51, 1.95], "O25": [7.14, 1.1, 5.07], "O26": [2.71, 5.65, 10.67], "O27": [1.07, 5.8, 0.58], "O28": [11.13, 7.71, 5.82], "O29": [10.66, 0.18, 4.89], "O30": [2.34, 1.82, 2.39], "O31": [4.39, 5.68, 4.0], "O32": [10.57, 6.44, 10.13], "O33": [2.72, 7.92, 7.86], "O34": [10.15, 0.17, 10.63], "O35": [3.76, 1.35, 0.21], "O36": [8.92, 3.07, 5.81], "O37": [5.31, 3.92, 5.64], "O38": [3.78, 5.61, 7.1], "O39": [8.96, 4.37, 2.26], "O40": [5.44, 11.28, 0.52], "O41": [9.53, -0.34, 1.28], "O42": [0.64, 4.11, 9.96], "O43": [2.88, 8.02, 0.55], "O44": [6.59, 4.36, 3.34], "O45": [10.07, 8.13, 8.19], "O46": [5.7, 10.63, 5.77], "O47": [10.46, 4.79, 0.2], "O48": [4.04, 7.93, 10.1], "O49": [5.84, 2.22, 9.77], "O50": [2.49, 10.02, 9.41], "O51": [0.55, 3.34, 7.46], "O52": [8.44, 6.0, 4.28], "O53": [2.68, 3.6, 5.96], "O54": [6.37, 9.0, 1.28], "O55": [4.45, 3.1, 7.88], "O56": [3.46, 1.0, 4.77], "O57": [0.42, 8.62, 10.13], "O58": [10.0, 2.28, 0.91], "O59": [5.52, 7.82, 3.32], "O60": [1.1, 1.72, 0.12], "O61": [11.25, 7.17, 1.14], "O62": [8.12, 10.59, 4.76], "O63": [6.15, 10.86, 3.13], "O64": [8.51, 7.96, 6.07], "O65": [1.36, 9.08, 2.39], "O66": [5.13, 0.51, 7.88], "O67": [4.7, 9.65, 8.07], "O68": [0.16, 11.23, 9.79], "O69": [-0.16, 0.5, 3.05], "O70": [0.94, 11.39, 4.85], "O71": [10.65, 9.41, 2.6], "O72": [1.41, 6.48, 6.14], "Si73": [6.69, 2.12, 11.11], "Si74": [2.58, 0.16, 5.86], "Si75": [11.22, 7.31, 8.96], "Si76": [-0.22, 8.99, 2.05], "Si77": [2.59, 9.38, 1.37], "Si78": [11.45, 6.03, 0.0], "Si79": [4.05, 4.07, 6.67], "Si80": [5.48, 10.26, 1.8], "Si81": [9.93, 8.48, 6.62], "Si82": [5.12, 0.99, 1.01], "Si83": [1.14, 10.05, 10.3], "Si84": [6.65, 11.24, 4.6], "Si85": [9.39, 3.79, 0.82], "Si86": [8.01, 1.81, 6.27], "Si87": [10.57, 10.74, 1.59], "Si88": [9.61, 0.86, 0.18], "Si89": [4.62, 10.83, 6.95], "Si90": [1.51, 4.69, 11.2], "Si91": [9.32, 11.23, 5.64], "Si92": [5.01, 7.03, 4.63], "Si93": [6.11, 7.49, 1.82], "Si94": [2.91, 6.91, 6.63], "Si95": [7.85, 5.31, 2.94], "Si96": [2.47, 2.16, 0.8], "Si97": [-0.25, 3.35, 8.85], "Si98": [0.13, 0.71, 4.62], "Si99": [1.46, 2.62, 6.36], "Si100": [9.59, 4.33, 6.61], "Si101": [5.17, 4.27, 4.07], "Si102": [5.61, 2.02, 8.21], "Si103": [-0.3, 0.79, 10.53], "Si104": [3.52, 8.88, 8.88], "Si105": [3.64, 1.73, 3.36], "Si106": [3.45, 6.96, 11.27], "Si107": [-0.07, 6.61, 6.78], "B108": [7.88, 6.53, 5.71]}}, "gap_in_hse06_ev": 7.48, "gap_in_r2scan_ev": 6.37, "levels": [{"charges": "0/−1", "above_valence_edge_in_hse06_ev": 2.36, "below_conduction_edge_in_hse06_ev": 5.12, "above_valence_edge_in_r2scan_ev": 1.46, "notes_on_hse06": ["Here the spin changes on the atoms beside the B, and hardly on the B itself."]}], "vertical_levels": [{"from_charge": "0", "to_charge": "−1", "above_valence_edge_in_hse06_ev": 4.84, "below_conduction_edge_in_hse06_ev": 2.64}, {"from_charge": "−1", "to_charge": "0", "above_valence_edge_in_hse06_ev": 0.79, "below_conduction_edge_in_hse06_ev": 6.69}], "states_in_hse06": [{"charge": "0", "unpaired_electrons": 1, "carriers": "on or beside the defect", "lowest_of_the_charges_tried_at_fermi_levels": "below 2.36 eV", "formation_energy_in_r2scan_ev": 4.41, "bonds_of_the_added_B": "O at 1.35, O at 1.37, O at 1.38 Å", "atoms_with_most_spin": [{"atom": "O16", "spin": 0.93, "from_the_added_atom_angstrom": 2.8, "bonds": "Si at 1.66 Å"}], "other_minima": [{"uncorrected_energy_over_this_in_hse06_ev": 0.42, "unpaired_electrons": 1}], "unpaired_electrons_tried_in_either_method": [1], "starts": {"HSE06": 4, "r²SCAN": 9}, "largest_force_ev_per_angstrom": 0.014, "relaxed_positions_of_atoms_that_moved_over_0.15_angstrom": {"O2": [3.63, 7.69, 5.32], "O3": [6.23, 7.11, 5.24], "O4": [5.26, 6.76, 0.51], "O5": [3.89, 10.0, 2.01], "O13": [9.88, 9.92, 6.5], "O15": [2.06, 10.41, 0.17], "O16": [8.56, 5.28, 7.15], "O20": [10.29, 3.62, 8.01], "O21": [8.12, 3.81, -0.06], "O24": [7.31, 6.63, 2.08], "O28": [10.92, 7.58, 5.77], "O29": [10.73, 0.09, 5.04], "O33": [2.67, 7.99, 7.71], "O34": [10.15, 0.31, 10.75], "O39": [8.96, 4.55, 2.38], "O45": [9.9, 7.95, 8.16], "O48": [3.93, 7.93, 9.98], "O49": [5.96, 2.36, 9.74], "O50": [2.35, 9.99, 9.3], "O52": [8.26, 6.13, 4.45], "O57": [0.29, 8.55, 10.05], "O58": [9.92, 2.34, 1.11], "O59": [5.14, 7.87, 3.02], "O64": [8.27, 7.89, 6.05], "O68": [0.0, 11.14, 9.81], "Si75": [11.11, 7.2, 8.9], "Si81": [9.73, 8.32, 6.59], "Si83": [1.02, 9.98, 10.22], "Si85": [9.38, 3.87, 0.97], "Si92": [4.84, 7.13, 4.41], "Si93": [6.03, 7.54, 1.69], "Si95": [7.79, 5.42, 3.06], "Si100": [9.68, 4.18, 6.62], "B108": [7.59, 7.04, 5.24]}}, {"charge": "−1", "unpaired_electrons": 0, "lowest_of_the_charges_tried_at_fermi_levels": "above 2.36 eV", "formation_energy_in_r2scan_ev": 5.87, "correction_included_in_hse06_ev": 0.5, "bonds_of_the_added_B": "O at 1.45, O at 1.47, O at 1.49, O at 1.50 Å", "unpaired_electrons_tried_in_either_method": [0], "starts": {"HSE06": 1, "r²SCAN": 7}, "largest_force_ev_per_angstrom": 0.013, "relaxed_positions_of_atoms_that_moved_over_0.15_angstrom": {"O2": [3.94, 7.64, 5.56], "O3": [6.44, 6.56, 5.58], "O13": [9.87, 9.94, 6.52], "O29": [10.76, 0.04, 5.0], "O45": [9.94, 7.97, 8.14], "O57": [0.28, 8.67, 10.07], "O64": [8.42, 7.8, 5.94], "Si81": [9.78, 8.32, 6.56], "Si92": [5.17, 6.99, 4.71]}}], "notes_on_the_results": {"warnings": ["HSE06 often shares a hole between two O in silica, as at five of our six sites of Al there, where spin resonance finds it on one."]}}